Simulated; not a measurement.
{"material": "amorphous Ge₂₆Se₅₂Te₂₂", "nominal_atomic_percent": {"Ge": 26.0, "Se": 52.0, "Te": 22.0}, "how_its_cells_were_made": "A learned potential (a NEP) cooled 6 melts of about 100 atoms (starting temperature 1200 K) at 0.7 K/ps, under 0.3 GPa, and another, PET-MAD, annealed them. VASP, in r²SCAN+rVV10 without spin, then relaxed each glass's atoms and volume at 0 K. The melts were cooled under a load, which was chosen to bring six trial glasses near their measured densities. So fast a quench leaves more disorder than a real glass has, and the composition may really crystallise or unmix.", "cells": 6, "density": {"method": "The volume that VASP's r²SCAN+rVV10 gave after the learned potential's quench.", "known_error": "It was about 4% under the measured density in 32 chalcogenide glasses and films.", "g_per_cm3": 4.49}, "thermal_conductivity": {"method": "Calculated by the harmonic theory of Allen and Feldman, in r²SCAN+rVV10 without spin, by our plane-wave PAW DFT code. That relaxed each cell's atoms again at its volume, to 0.003 eV/Å, and found its force constants by perturbation theory, at 300 eV and Γ. They were interpolated to 4×4×4 wavevectors, with the long-ranged forces of the Born charges. A mode's diffusivity sums its couplings to the others by the heat flux, and we gave that sum's delta function a Gaussian's standard deviation of 0.35 to 0.36 meV, which is four spacings of the lower half of the modes. The modes have Bose–Einstein statistics, and the structure is frozen at every temperature. Anharmonicity, the long free paths of sound waves, any electrons' heat and a film's interfaces are left out.", "known_error": "It usually reads low, and it failed its check on changes. For about 35 chalcogenide glasses and films at room temperature, it gave a median of about 0.75 of the measured value, and 0.6 to 1.15 for eight in ten. Most bulk selenides read about 0.7, as did Ge₂Sb₂Te₅, the best-measured film, while one laboratory's films and two Te-rich glasses mostly read high. It followed the changes among bulk Ge–Ga–Se glasses, but among like tellurides it did worse than assuming none. Other temperatures are unchecked, and many such glasses soften or crystallise below 600 K.", "numerical_tests": "In tests on about ten chalcogenide cells, another k-point moved the value at 300 K by up to 4%, and the recommended 500 eV by about 1% at most. Leaving out the Born charges' forces lowered it by 2 to 6%. VASP's force constants, with our own sum, gave 7% more in one cell. Twice the atoms moved GeSe₂'s by −1 ± 3%.", "at_300_k_w_per_m_k": 0.126, "its_standard_error_over_the_cells": 0.004, "by_cell_at_300_k_w_per_m_k": {"1": 0.117, "2": 0.121, "3": 0.12, "4": 0.136, "5": 0.12, "6": 0.141}, "thermal_diffusivity_at_300_k_mm2_per_s": 0.104, "by_temperature_w_per_m_k": {"100 K": 0.114, "150 K": 0.12, "200 K": 0.123, "250 K": 0.125, "300 K": 0.126, "400 K": 0.127, "500 K": 0.127, "600 K": 0.127}}, "minimum_thermal_conductivity": {"method": "Cahill and Pohl's formula, for comparison, with the speeds of sound from Voigt's averages of VASP's r²SCAN+rVV10 elastic constants. For those a learned potential proposed how the ions follow a strain.", "known_error": "It reads high. For about 35 chalcogenides, the value at 300 K was a median 1.3 times the measured one, and 1.1 to 2.1 for eight in ten. Such cells' Young's moduli average about 14% under the measured ones, so the speeds are probably a little low.", "longitudinal_and_transverse_speeds_km_per_s": [2.06, 1.11], "at_300_k_w_per_m_k": 0.23, "at_high_temperature_w_per_m_k": 0.23}, "thermodynamics": {"method": "Our harmonic sums over the same r²SCAN+rVV10 modes of our DFT code, at constant volume.", "known_error": "They weren't checked against measurements. They leave out anharmonicity, expansion, the glass transition and the configurational entropy.", "heat_capacity_j_per_g_k": {"100 K": 0.199, "150 K": 0.236, "200 K": 0.254, "250 K": 0.263, "300 K": 0.269, "400 K": 0.275, "500 K": 0.278, "600 K": 0.28}, "vibrational_entropy_at_300_k_j_per_k_and_mole_of_atoms": 42.4, "zero_point_energy_mev_per_atom": 26.1}, "vibrations": {"method": "Our sums over the same harmonic r²SCAN+rVV10 modes and Allen–Feldman diffusivities of our DFT code, with the cells pooled. A participation ratio is 1 where all atoms share a mode's energy equally.", "known_error": "They weren't checked against measurements. In four cells of various glasses, VASP's wavenumbers agreed within about 5 cm⁻¹ (root mean square). So small a cell describes the lowest band poorly, and overstates a localised mode's participation ratio.", "columns": ["per cent of the modes", "their mean diffusivity in mm²/s", "per cent of the conductivity at 300 K", "their mean participation ratio at Γ", "per cent of the infrared intensity at Γ, by the Born charges of every cell"], "by_wavenumber_per_cm": {"0 to 20": [3.3, 0.412, 13.8, 0.36, 0.2], "20 to 40": [9.5, 0.261, 25.0, 0.42, 0.7], "40 to 60": [10.8, 0.191, 20.8, 0.44, 1.3], "60 to 80": [11.9, 0.133, 15.8, 0.44, 2.7], "80 to 100": [10.7, 0.095, 10.2, 0.39, 3.4], "100 to 120": [7.1, 0.064, 4.5, 0.32, 2.6], "120 to 140": [3.9, 0.039, 1.5, 0.24, 1.5], "140 to 160": [2.9, 0.014, 0.4, 0.13, 2.2], "160 to 180": [4.2, 0.015, 0.6, 0.11, 2.7], "180 to 200": [5.1, 0.01, 0.5, 0.09, 3.5], "200 to 220": [4.0, 0.008, 0.3, 0.08, 4.1], "220 to 240": [5.3, 0.011, 0.5, 0.07, 12.6], "240 to 260": [6.1, 0.04, 2.2, 0.15, 31.0], "260 to 280": [5.5, 0.04, 1.9, 0.15, 16.1], "280 to 300": [5.9, 0.027, 1.4, 0.15, 8.1], "300 to 320": [3.7, 0.021, 0.7, 0.12, 6.7], "320 to 340": [0.4, 0.003, 0.0, 0.05, 0.5]}}, "dielectric_response": {"method": "Perturbation theory in r²SCAN+rVV10 by our DFT code, on one shifted k-point, with the ions' part from the harmonic modes at Γ. One soft mode can dominate that part in a cell, so these are medians over every cell.", "known_error": "These weren't checked against measurements, and defect levels in a quenched cell's gap can inflate them. In 99 chalcogenide cells the electronic constant was a median 6% above that of a method in VASP, and the static one 9%. In cells 3, 4 and 5, the program warned that the k-points may be too few for this response.", "electronic_dielectric_constant": 7.6, "static_dielectric_constant": 10.8, "mean_born_charges_e": {"Ge": 2.35, "Se": -1.21, "Te": 0.09}}, "run_times": ["r²SCAN+rVV10 relaxation, perturbation theory with a field and Allen–Feldman sums in our DFT code, 6 runs (100 atoms): 1,213 to 5,536 s each on 16 vCPUs (AMD EPYC, Intel Xeon)."]}